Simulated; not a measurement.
{"step": "AlH3(N(CH3)3)* → AlH3* + N(CH3)3*", "face": "Rh(111)", "about": "Part of a network of reactions for the thermal atomic layer deposition of Rh on itself. The slab was cut from the crystal at rev-vdW-DF2's lattice (a = 3.811 Å), and is 6.6 Å thick, with its lowest 50% of atoms held. In rev-vdW-DF2's tests of this slab with Cl, CO and an adatom, a finer k-mesh than the energies' moved an energy of adsorption by up to 0.01 eV (0.6%), a wider cell (where the site was the same) by 0.04 eV (2.1%), and more held layers by 0.06 eV (3.0%), where the percentages are of those energies' mean size. The clean slab has no moment in rev-vdW-DF2, but r²SCAN+rVV10 has a magnetic state that is 3 meV an atom lower, which isn't used.", "method": "Plane-wave PAW DFT in our DFT code. rev-vdW-DF2 made the structures and vibrations, from starts that learned potentials proposed, and r²SCAN+rVV10, optB88-vdW and RPBE are single points on those structures. optB88-vdW is close kin to rev-vdW-DF2, so their agreement shows little, and RPBE has no dispersion, so it binds large fragments too weakly. A star marks what is adsorbed. Each fragment is alone in its cell on a clean face, where a film that grows is crowded and rough. Energies are electronic, with no zero-point energy unless they say so. The slab is Rh64, with its lowest 32 atoms held, in a cell of 1.01 nm² by 30 Å, with a dipole correction. Its k-mesh is 2×2 shifted for structures and 3×3 shifted for energies, which are extrapolated from a Gaussian smearing of 0.2 eV. Each energy had a search for lower electronic states. rev-vdW-DF2's also tested for a magnet, and the other methods have spin only where it found one. Wavenumbers are with the slab held still, so by the reduced mass the stretch of a bond to one of its atoms is too low, by up to about half where that atom is much the lighter. Reactants and products are each at their lowest found, and apart, from runs that aren't among those timed here. For a metal complex that any cycle doses, a whole silane, H2, O2, O3 and N2O, that is only among the forms in which it lands from the gas. Free molecules and solids were relaxed in rev-vdW-DF2 too, in cells and meshes of their own, and each method has one cutoff for them and the slab. Atoms count as bonded within 1.22 times the sum of their covalent radii plus 0.1 Å, and hollows of different stacking aren't told apart.", "search": "The learned potential PET-MAD began 18 scans and 40 guesses with the bonds half made, and refined the lowest, which it also tried at 24 other places. Another learned potential climbed from 32 copies of the lowest tops. DFT tried 2 of the lowest paths, and a lower one may exist. Moves between sites and conformers are taken to be faster than the step. One calculator jumped between all these structures, which is the likely cause of any warning on its trajectory's energy.", "known_errors": ["Against 15 barriers of small molecules on Ru, Rh, Ir and NiAl, derived from measurements (three are those of functionals that match molecular beams, one of them RPBE), the mean absolute error was 0.41 eV (46% of the mean size) in rev-vdW-DF2, 0.50 (55%) in r²SCAN+rVV10, 0.35 (39%) in optB88-vdW and 0.16 (18%) in RPBE. On average rev-vdW-DF2 put the 7 from the gas 0.56 eV (77%) too low, the 5 splittings on the surface 0.29 eV (31%) too low and the 3 recombinations 0.28 eV (22%) too high. In rev-vdW-DF2, 29 differences between them of over 0.2 eV (0.87 on average) were 58% off, and 86% had the right sign. So rev-vdW-DF2 missed our pass mark (0.2 eV and 25%, with differences under 50% off and 85% right in sign). RPBE met it. Trends between faces are barely tested. No measured case had a halogen, a precursor or a large ligand, or was on Mo or a silicide.", "In all 26 whole reactions that were checked against tabulated enthalpies (of metal halides, carbonyls and RuO₄), all four methods put the way from the gaseous precursor to the film too far uphill, by a mean 1.6 to 1.9 eV a molecule (47% to 57% of the mean size). Their spread doesn't show this error, and how it's shared among the steps is unknown.", "A random 162 steps were searched again on PET-MAD alone, about three times as hard and from another seed. In rev-vdW-DF2 its top was over 0.1 eV lower (about 14% of a typical barrier) in 24, and that much higher in 11. Only 10 of the lower ones were converged saddles that lead to the products, and those were at most 0.5 eV lower.", "As a test of the program alone, VASP made r²SCAN+rVV10 single points on the same structures for 1099 steps of smaller fragments without spin. Its barriers differed from our DFT code's by a mean 0.004 eV (0.6% of their mean size), and by at most 0.03."], "outcome": "The top is a saddle that was converged on DFT's forces, with a negative curvature along its mode. DFT relaxations from its two sides gave the structures before and after it. Those could stop at 0.05 eV/Å, so either may be a shelf and no true minimum.", "top_above_the_reactants_eV": {"rev-vdW-DF2": 1.49, "r²SCAN+rVV10": 1.61, "optB88-vdW": 1.45, "RPBE": 1.54, "range": "0.16 eV, 11% of their mean size (0.16 eV without RPBE)"}, "top_above_the_free_molecule_eV": {"rev-vdW-DF2": -2.53, "r²SCAN+rVV10": -3.04, "optB88-vdW": -2.38, "RPBE": -1.3, "range": "1.74 eV, 75% of their mean size (0.66 eV without RPBE)", "signs": "agree"}, "reaction_energy_eV": {"rev-vdW-DF2": 0.35, "r²SCAN+rVV10": 0.4, "optB88-vdW": 0.28, "RPBE": 0.73, "range": "0.45 eV, 102% of their mean size (0.12 eV without RPBE)", "signs": "agree"}, "rates": {"about": "By transition-state theory, at kT/h over the highest in free energy of the top and the two sides, with no tunnelling, diffusion or count of equivalent paths. Where two fragments meet, a constant is per site, and is to be multiplied by both coverages. The adsorbate's atoms vibrate harmonically on a rigid slab, with imaginary modes and those under 50 cm⁻¹ raised to that, which understates the entropy of what is loosely bound.", "°C": [200, 300, 400], "forward": {"rev-vdW-DF2_zero_point_change_to_the_top_eV": -0.11, "rev-vdW-DF2_prefactor_over_the_top_at_300_°C_per_s": "1.4e+13", "log10_rate_constant_per_s": {"rev-vdW-DF2": [-1.6, 1.0, 2.9], "r²SCAN+rVV10": [-2.9, -0.1, 1.9], "optB88-vdW": [-1.2, 1.3, 3.1], "RPBE": [-2.1, 0.6, 2.5], "range": [1.7, 1.4, 1.2], "range_without_RPBE": [1.7, 1.4, 1.2]}}, "backward": {"rev-vdW-DF2_zero_point_change_to_the_top_eV": -0.05, "rev-vdW-DF2_prefactor_over_the_top_at_300_°C_per_s": "1.7e+13", "log10_rate_constant_per_s": {"rev-vdW-DF2": [1.7, 3.7, 5.2], "r²SCAN+rVV10": [0.8, 3.0, 4.5], "optB88-vdW": [1.3, 3.4, 4.9], "RPBE": [5.1, 6.6, 7.6], "range": [4.3, 3.6, 3.1], "range_without_RPBE": [0.9, 0.7, 0.7]}}, "from_the_gas": {"about": "Of an ideal gas that is trapped at every collision, and then either leaves or takes this step, on 15 sites a nm².", "collisions_per_site_and_s_at_10_Pa": [8600.0, 7800.0, 7200.0], "log10_chance_per_collision": {"rev-vdW-DF2": [0.0, 0.0, 0.0], "r²SCAN+rVV10": [0.0, 0.0, 0.0], "optB88-vdW": [0.0, 0.0, 0.0], "RPBE": [0.0, 0.0, 0.0], "range": [0.0, 0.0, 0.0], "range_without_RPBE": [0.0, 0.0, 0.0]}}}, "in_rev-vdW-DF2": {"apart": {"AlH3(N(CH3)3)*": "Al to 3 Rh; H to 1 Rh (×3)", "AlH3*": "Al to 3 Rh; H to 1 Rh (×2)", "N(CH3)3*": "N to 1 Rh"}, "along_the_path": {"before": {"eV_against_the_top_on_the_structures_mesh": -1.5, "parting_Al1–N6_Å": 2.0, "bonded": "Al to 3 Rh; H to 1 Rh (×3)"}, "top": {"eV_against_the_top_on_the_structures_mesh": 0.0, "parting_Al1–N6_Å": 3.3, "bonded": "Al to 3 Rh; H to 1 Rh (×3)"}, "after": {"eV_against_the_top_on_the_structures_mesh": -0.15, "parting_Al1–N6_Å": 3.93, "bonded": "Al to 3 Rh; H to 1 Rh (×3)"}}, "at_the_top": {"bonds_to_the_slab_Å": {"Al1–Rh(s)": [2.37, 2.37, 2.41], "H15–Rh(s)": [1.68], "H16–Rh(s)": [1.68], "H17–Rh(s)": [1.7]}, "own_bonds_Å": {"C2–N6": 1.46, "N6–C7": 1.45, "N6–C11": 1.46, "Al1–H15": 1.85, "Al1–H16": 1.84, "Al1–H17": 1.82}, "bader_charge_e": 0.81, "bader_charges_e": {"Al1": 1.96, "C2": 0.32, "N6": -0.96, "C7": 0.31, "C11": 0.32}, "work_function_eV": {"clean": 5.43, "with_it": 4.18}, "d_band_centre_of_the_bonded_atoms_when_clean_eV": -1.77, "largest_move_of_a_slab_atom_Å": 0.15, "wavenumbers_cm-1": "60i 35 41 61 93 116 191 231 254 272 277 315 326 350 353 372 410 416 736 780 807 813 1017 1021 1029 1069 1078 1157 1247 1253 1376 1384 1412 1414 1418 1423 1434 1444 1454 1471 1559 1575 2814 2825 2835 2898 2940 2949 2974 2990 2994", "structure_Å": "Al1 0.00 0.00 1.80; C2 1.29 -3.58 3.50; H3 1.40 -4.03 4.51; H4 2.10 -2.85 3.34; H5 1.39 -4.37 2.74; N6 0.00 -2.91 3.35; C7 -0.16 -1.86 4.34; H8 -1.13 -1.36 4.21; H9 0.66 -1.12 4.24; H10 -0.12 -2.24 5.38; C11 -1.11 -3.86 3.43; H12 -0.97 -4.66 2.68; H13 -1.18 -4.33 4.44; H14 -2.06 -3.35 3.22; H15 -1.68 -0.75 1.74; H16 1.67 -0.77 1.75; H17 -0.02 1.82 1.80; Rh(s) -1.45 -0.74 0.08; Rh(s) 1.45 -0.75 0.09; Rh(s) 0.00 1.72 0.11"}}, "doubts": ["Some of these results are doubtful; see the notes after them."], "notes_on_the_results": {"doubts": ["On PET-MAD the molecule broke as it landed in 73 of 112 tries, so it probably also has a faster way to split than this one."]}, "run_times": ["a search for a fragment's poses with the learned potential PET-MAD (81 atoms): 1,325 s on 16 vCPUs (AMD EPYC).", "a search for a step's saddles with the learned potential PET-MAD (81 atoms): 1,927 s on 16 vCPUs (AMD EPYC).", "rev-vdW-DF2 search for a saddle and its ends in our DFT code, with the learned potential PET-MAD choosing the steps, 2 runs (81 atoms): 589 to 1,379 s each on 16 vCPUs (AMD EPYC).", "rev-vdW-DF2 relaxation of a slab in our DFT code (64 atoms): 27 s on 16 vCPUs (AMD EPYC).", "rev-vdW-DF2 single point on a slab in our DFT code, with a search for lower electronic states, 3 runs (64 to 81 atoms): 18 to 968 s each on 16 vCPUs (AMD EPYC, Intel Xeon).", "r²SCAN+rVV10 single point on a slab in our DFT code, with a search for lower electronic states, 2 runs (64 to 81 atoms): 127 to 178 s each on 16 vCPUs (AMD EPYC).", "optB88-vdW single point on a slab in our DFT code, with a search for lower electronic states, 2 runs (64 to 81 atoms): 36 to 71 s each on 16 vCPUs (AMD EPYC, Intel Xeon).", "RPBE single point on a slab in our DFT code, with a search for lower electronic states, 2 runs (64 to 81 atoms): 39 to 44 s each on 16 vCPUs (AMD EPYC).", "searches for saddles and their ends with a learned potential, and not DFT (81 atoms): 23 s on one shared H100.", "rev-vdW-DF2 force constants of an adsorbate by finite differences in our DFT code, 3 runs (81 atoms): 826 to 3,059 s each on 16 vCPUs (Intel Xeon)."]}